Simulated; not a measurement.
{"formula": "ScZr4N", "space_group": "C2/c", "property": "orbital make-up of the electronic states", "method": {"name": "r²SCAN, with Löwdin's projections of the states", "program": "our DFT code", "known_error": "In our tests on 61 crystals, our DFT code and VASP agreed within 0.05 eV on a centre and 1 point on a share nine times in ten, but another choice of orbitals often changes a share by 10 to 60% of itself, and typically moves a centre by 0.1 eV, or by 0.3 for an early metal's d and 0.7 for a metal's p."}, "notes": ["Our DFT code projects the states on free atoms' orbitals, made orthogonal by Löwdin's method, and our own script averages over energy, so counts and shares are approximate.", "A shell's centre is the mean energy of the middle 80% of its filled states, over all its element's atoms, and its marks are the means around their 10% and 90% points. Its count includes its share of the bonds, so a formally empty shell has one too.", "What a shell has below the lowest energy that is counted, as in the 2s bands of N, O and F, is left out, so its count can be short.", "Energies are from the Fermi level, and states are counted down to −12 eV. A shell may have gaps between its marks, so its centre is a mean and needn't be a level. Weight in a distant band can pull a mark far out, and the centre too.", "Densities of states are of both spins, and are converged to about 5%, except beside narrow peaks and in dips. Those at the Fermi level are averaged over about 0.1 eV, so beside a steep edge they take in its tail.", "The rest of the states lies in shells that aren't named, such as most elements' outer s, or in no orbital, as between the atoms. Most metals' empty p shells aren't projected on, so their neighbours' counts and shares take in part of that weight.", "The d shell of Sc is wide enough to take in part of the neighbours' states, so its weight in the filled states and at the Fermi level can be too high."], "values": {"filled_shells": {"Sc 3d": {"electrons_per_atom": 1.7, "centre_eV": -0.89, "lower_mark_eV": -2.0, "upper_mark_eV": -0.1}, "Zr 4d": {"electrons_per_atom": 2.9, "centre_eV": -1.47, "lower_mark_eV": -4.4, "upper_mark_eV": -0.3}, "N 2p": {"electrons_per_atom": 4.1, "centre_eV": -4.75, "lower_mark_eV": -5.5, "upper_mark_eV": -2.8}}, "states_at_the_fermi_level_per_eV_per_atom": 0.96, "mean_states_per_eV_per_atom_in_ranges_from_the_fermi_level": {"−1.5 to 0 eV": 1.09, "−0.3 to 0 eV": 0.98, "0 to 0.3 eV": 0.75, "0 to 1.5 eV": 0.94}, "shares_at_the_fermi_level_percent": {"Zr 4d": 63, "Sc 3d": 22, "N 2p": 2, "the rest": 13}, "states_at_the_fermi_level_per_eV_per_atom_of_its_element": {"Sc 3d": 1.25, "Zr 4d": 0.9, "N 2p": 0.13}}, "structure": {"cell": {"a": 14.46, "b": 5.606, "c": 6.203, "beta": 103.92}, "sites": [["Sc", "4e", 0, 0.082, 0.25], ["Zr", "8f", 0.1046, 0.4271, 0.9482], ["Zr", "8f", 0.204, 0.0686, 0.6689], ["N", "4c", 0.25, 0.25, 0]], "relaxed_in": "r²SCAN", "starting_structure": "a calculated one from the Alexandria database"}, "ground_state": {"method": "r²SCAN", "program": "our DFT code", "energy_above_hull_meV_per_atom": 64, "magnetic_order": "none"}, "notes_on_the_results": {"notes": ["Within 1.5 eV of the Fermi level the density of states, per eV and atom and averaged over about 0.1 eV, is highest (1.34) at −1.30 eV. It stays above half of that from −2.12 to +0.18 eV. Within 1.5 eV of the Fermi level it is lowest (0.63) at +0.35 eV."]}, "run_times": {"this_property": ["Our DFT code, r²SCAN single point with density of states (12 atoms, 294 k-points, 1,859-point k-mesh for the density of states): 50 s on 16 vCPUs (AMD EPYC)."]}}